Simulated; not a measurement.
{"formula": "Ta3Fe", "space_group": "Pm-3n", "property": "relaxed structure and formation energy", "method": {"name": "r²SCAN", "program": "dft", "known_error": "On magnetic metals in our tests, it missed measured formation enthalpies by 0.08 eV per atom and volumes by 2% on average. Its competing phases and elements may have used any of our builds. Put on one zero, their energies agreed within 0.13 meV per atom in nine of ten, but about one magnetic run in fifty ended in another state."}, "notes": ["A learned potential took the relaxation's first steps, and DFT finished it. No distortion of lower symmetry was looked for, except any that an order of spins or orbitals brings, so the crystal may be unstable against one.", "The values with spin–orbit coupling rest on a further run, with no atom moved and the spins started along c. All the others leave it out.", "The hull is built from a list of measured and predicted phases of these elements, in the same method. Most of those were relaxed by a learned potential and then loosely by DFT, which in a few left the potential's cell as it was.", "In our tests the cohesive energies of 22 transition metals missed by 0.4 eV per atom on average, and a compound carries its elements' errors in proportion.", "The states at the Fermi level are averaged over about 0.1 eV.", "The formation energy is relative to bcc Ta and ferromagnetic bcc Fe.", "r²SCAN puts the magnetic metals Cr, Fe and Co too low in energy beside many of their compounds, so one that has been made can seem unstable, most of all where that element is among its competing phases. In our tests, the formation energies of CoSb, Co₂P, Zr₂Co, HfCo₂, FeGe, FeSi and Cr₃Si lay about 0.1 to 0.2 eV per atom above measured ones, but those of Pt's alloys with Cr or Fe (CrPt₃, FePt, FePt₃ and Fe₃Pt) lay about as far below.", "r²SCAN can give a metal moments that are too large, or that the real one lacks, and can choose the wrong order."], "structure": {"cell": {"a": 5.088}, "sites": [["Ta", "6c", 0.25, 0, 0.5], ["Fe", "2a", 0, 0, 0]], "relaxed_in": "r²SCAN", "before_relaxation": {"source": "a calculated one from the Alexandria database", "space_group": "Pm-3n", "cell": {"a": 5.084}, "sites": [["Ta", "6c", 0.25, 0, 0.5], ["Fe", "2a", 0, 0, 0]]}}, "values": {"formation_energy_eV_per_atom": 0.012, "energy_above_hull_meV_per_atom": 65, "cohesive_energy_eV_per_atom": 7.12, "band_gap_eV": 0.0, "states_at_fermi_level_per_eV_per_atom": 0.67, "unenhanced_sommerfeld_coefficient_mJ_per_K2_per_mol_of_atoms": 1.58, "density_g_per_cm3": 15.1, "volume_Å3_per_atom": 16.46, "magnetic_order": "antiferromagnetic", "kind_of_order_is_decided_in_this_method": true, "net_moment_μB_per_formula_unit": 0.0, "formation_energy_with_spin_orbit_eV_per_atom": 0.014, "band_gap_with_spin_orbit_eV": 0.0, "states_at_fermi_level_with_spin_orbit_per_eV_per_atom": 0.68, "dimensions_of_bonding": 3, "is_polar": false, "nearest_neighbours_Å": {"Ta–Ta": 2.54, "Ta–Fe": 2.84}, "neighbours": {"Ta": "10 Ta (2 at 2.54 and 8 at 3.12 Å) and 4 Fe at 2.84 Å", "Fe": "12 Ta at 2.84 Å [icosahedron]"}, "lowest_mixture_of_other_formulas": [{"formula": "Ta7Fe6", "space_group": "R-3m", "share_of_atoms": 0.542, "formation_energy_eV_per_atom": -0.089, "structure_is_from": "the Materials Project"}, {"formula": "Ta", "space_group": "P-42_1m", "share_of_atoms": 0.458, "formation_energy_eV_per_atom": -0.01, "lies_below_the_elements_reference": true, "structure_is_from": "the Materials Project"}], "energy_above_that_mixture_meV_per_atom": 65}, "notes_on_the_results": {"notes": ["Another structure of this formula, one from Alexandria in space group P4/mmm, lies 21 meV per atom below the crystal. That structure has a formation energy of −0.008 eV per atom and 16.3 Å³ per atom, and is listed with 4 atoms in its primitive cell. On its own mesh of k-points, that structure's gap is zero in r²SCAN.", "The relaxed crystal is itself among the listed phases, one built by analogy with a form of V₃Fe."]}, "run_times": {"relaxation_and_ground_state": ["The learned potential PET-OMat, first guess at the structure, which DFT may not use (8 atoms): 9 s on 4 vCPUs (AMD EPYC).", "r²SCAN single point, 7 runs: from 3 s (8 atoms, 256 k-points, light settings) to 20 s (16 atoms, 128 k-points, spin-polarised, light settings) on 4 vCPUs, summing to 62 s.", "r²SCAN single point, 3 runs (16 atoms, spin-polarised): from 14 s (7×7×7 k-mesh) to 25 s (350 k-points) on 16 vCPUs (AMD EPYC), summing to 55 s.", "r²SCAN relaxation, 4 runs (spin-polarised): from 10 s (16 atoms, 5×5×5 k-mesh, 4 steps) to 56 s (16 atoms, 350 k-points, 5 steps) on 16 vCPUs (AMD EPYC), summing to 1.7 min.", "r²SCAN single point with band energies (16 atoms, 7×7×7 k-mesh, bands at 47 k-points, spin-polarised): 30 s on 16 vCPUs (AMD EPYC).", "r²SCAN single point with density of states (16 atoms, 4×4×4 k-mesh, 8×8×8 k-mesh for the density of states, spin-polarised): 12 s on 16 vCPUs (AMD EPYC).", "r²SCAN+SOC single point with density of states (16 atoms, 4×4×4 k-mesh, 8×8×8 k-mesh for the density of states): 35 s on 16 vCPUs (AMD EPYC).", "Together these used 67 vCPU-minutes."]}}